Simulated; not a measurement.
{"formula": "KAgB2Cl8", "space_group": "R-3", "property": "relaxed structure and formation energy", "method": {"name": "r²SCAN", "program": "dft", "known_error": "On oxides and halides in our tests, it missed measured formation enthalpies by 0.07 eV per atom and volumes by 1% on average. Its competing phases and elements may have used any of our builds. Put on one zero, their energies agreed within 0.13 meV per atom in nine of ten, but about one magnetic run in fifty ended in another state."}, "notes": ["A learned potential took the relaxation's first steps, and DFT finished it. No distortion of lower symmetry was looked for, except any that an order of spins or orbitals brings, so the crystal may be unstable against one.", "The hull is built from a list of measured and predicted phases of these elements, in the same method. Most of those were relaxed by a learned potential and then loosely by DFT, which in a few left the potential's cell as it was.", "In our tests the cohesive energies of 22 transition metals missed by 0.4 eV per atom on average, and a compound carries its elements' errors in proportion.", "A label such as Cl1 counts that element's sites, in the structure's order.", "The formation energy is relative to bcc K, fcc Ag, α-rhombohedral B and Cl₂ molecules.", "Our list of phases has no other structure of this formula, so none was compared.", "r²SCAN puts Cu's and Ag's filled d levels too high, so such a compound's gap is typically 1 to 2 eV too narrow, and can close."], "values": {"formation_energy_eV_per_atom": -1.234, "energy_above_hull_meV_per_atom": 17, "cohesive_energy_eV_per_atom": 3.44, "band_gap_eV": 4.64, "gap_is_direct": false, "least_direct_gap_eV": 4.8, "density_g_per_cm3": 2.69, "volume_Å3_per_atom": 23.28, "magnetic_order": "none", "dimensions_of_bonding": 3, "is_polar": false, "nearest_neighbours_Å": {"B–Cl": 1.85, "Ag–Cl": 2.79, "K–Cl": 3.45}, "neighbours": {"K": "12 Cl (6 at 3.45 and 6 at 3.50 Å) [KCl₁₂ cuboctahedron]", "Ag": "6 Cl at 2.79 Å [AgCl₆ octahedron]", "B": "4 Cl (1 at 1.85 and 3 at 1.87 Å)", "Cl1": "1 B at 1.85 Å and 3 K at 3.50 Å", "Cl2": "1 B at 1.87 Å, 1 Ag at 2.79 Å (B–Cl–Ag 126°) and 1 K at 3.45 Å"}, "lowest_mixture_of_other_formulas": [{"formula": "KBCl4", "space_group": "I-42m", "share_of_atoms": 0.5, "formation_energy_eV_per_atom": -1.538, "structure_is_from": "our own calculations"}, {"formula": "BCl3", "space_group": "P6_3/m", "share_of_atoms": 0.333, "formation_energy_eV_per_atom": -1.123, "structure_is_from": "the Materials Project"}, {"formula": "AgCl", "space_group": "Fm-3m", "share_of_atoms": 0.167, "formation_energy_eV_per_atom": -0.642, "structure_is_from": "the Materials Project"}], "energy_above_that_mixture_meV_per_atom": 17}, "structure": {"cell": {"a": 6.037, "c": 26.548}, "sites": [["K", "3a", 0, 0, 0], ["Ag", "3b", 0, 0, 0.5], ["B", "6c", 0, 0, 0.2521], ["Cl", "6c", 0, 0, 0.3218], ["Cl", "18f", 0.0205, 0.302, 0.7708]], "relaxed_in": "r²SCAN", "before_relaxation": {"source": "a calculated one from the Alexandria database", "space_group": "R-3", "cell": {"a": 6.131, "c": 27.638}, "sites": [["K", "3a", 0, 0, 0], ["Ag", "3b", 0, 0, 0.5], ["B", "6c", 0, 0, 0.2501], ["Cl", "6c", 0, 0, 0.3174], ["Cl", "18f", 0.0168, 0.2966, 0.7716]]}}, "notes_on_the_results": {"notes": ["Through its 6 Cl, Ag shares corners with 6 B. Through its 4 Cl, B shares corners with 3 Ag. That count leaves out K.", "No moments survive from a start with parallel spins.", "The band gap is indirect, from the zone-boundary point k = (0.5, 0, 0.5) to Γ. The least direct gap lies at the zone-boundary point k = (0, 0.5, 1). Here k is in the reciprocal axes of the conventional cell."]}, "run_times": {"relaxation_and_ground_state": ["The learned potential PET-MAD, first guess at the structure, which DFT may not use (12 atoms): 15 s on 4 vCPUs (Intel Xeon).", "r²SCAN single point, 2 runs (12 atoms): 6 s (32 k-points, spin-polarised) and 8 s (196 k-points) on 4 vCPUs (AMD EPYC).", "r²SCAN relaxation (12 atoms, 32 k-points, 6 steps): 7 s on 4 vCPUs (AMD EPYC).", "r²SCAN single point with band energies, 3 runs (12 atoms, 32 k-points): from 6 s (bands at 15 k-points) to 9 s (bands at 51 k-points) on 4 vCPUs (AMD EPYC), summing to 23 s.", "Together these used 3.9 vCPU-minutes."]}}